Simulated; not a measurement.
{"property": "capture of carriers at a defect's level", "host": "monoclinic HfO₂", "formula": "HfO2", "space_group": "P2_1/c", "defect": "C on a site of O next to Lu on a site of Hf", "symbol": "C_O–Lu_Hf", "level": "(-2/-3)", "lies_on": "site 1 of O's 2 kinds (4 Hf at a mean 2.20 Å in the crystal)", "method": "Every value is calculated by DFT, and not measured, in our plane-wave PAW DFT code. Each is under its method's name: the screened hybrid HSE06; DD-r²SCAN, which is r²SCAN with a share of 1/ε∞ = 0.22 of unscreened exact exchange; the middle-range hybrid HISS; or plain r²SCAN, whose gap is too narrow. The cell has 144 sites, on r²SCAN's lattice, with one mean-value k-point and smooth cutoffs centred on 510 eV (HSE06 and HISS) and 540 eV (DD-r²SCAN and r²SCAN). Each charge's start came from a search of many sites, shapes and spins in r²SCAN and HSE06, on an earlier build. HSE06 relaxed those starts. To find two states that a downhill path joins, one charge's structure is then given the other charge and relaxed. Each method relaxed both states at those spins, and followed each along the line through the minima, with closed shells kept unpolarised. Lower electronic states were searched for at both minima's structures, and not at the other points. The points take a looser SCF tolerance than the default, which moved a test's energy by under 0.2 meV. Where the carrier leaves its orbital on the defect, the difference of the two curves is extended as a straight line. Levels have Kumagai and Oba's correction (Phys. Rev. B 89, 195205), and count from that method's own band edges. The ions beyond the cell are added, as a second vibration that a point charge displaces, to the relaxation energies, Huang–Rhys factors, light, barriers and cross-sections. Cross-sections follow Alkauskas, Yan and Van de Walle (Phys. Rev. B 90, 075202), on each method's anharmonic curves. All take HSE06's electron–phonon coupling with the bands within 26 meV of the edge, uncorrected for the cell's charge, and a point charge's Sommerfeld factor at HSE06's harmonic mean mass. That analysis is by our own code. There is no spin–orbit coupling, dispersion term, vibrational entropy or narrowing of the gap by vibrations.", "lab_check": {"result": "This kind missed most of the marks that were set before it was compared with measurements. Only its levels passed. The figures are HSE06's, mostly for Si, Ge and GaN, and no gate oxide or silicon nitride was checked.", "levels": "Passed in HSE06 and DD-r²SCAN, and missed in the other two. 55 of 57 were found, and missed by 0.13 eV on average (10% of the gap), and by up to 0.67. DD-r²SCAN's missed by 0.13, HISS's by 0.18 and r²SCAN's by 0.28. Differences within a host missed by 0.14 eV, which is 90% of their mean size, though those over 0.2 eV had the right sign in 93% of pairs. The only three in oxides (Ga₂O₃ and ZnO) were all about 0.4 eV too shallow (34 to 71% of their depth). HSE06's gaps of GaN and AlN are 8% too narrow, and the other hybrids' 5 to 16% too wide. Oxides' gaps may be further off.", "relaxation_energies": "Missed. 20 were too large by 0.17 eV on average (53% of the measured mean), as an offset and not a factor, and the other hybrids' were larger still. In GaN about 0.07 eV of that comes from how the measured ones are defined. Changes within a host were good to 28%, and those over 0.1 eV had the right sign in 96% of pairs. Ten phonon energies were 37% too low, largely as they leave out the ions beyond the cell.", "light": "Missed. All 16 energies were too low, by 0.45 eV on average (17%; DD-r²SCAN's missed by 12% and HISS's by 11%) and by up to 1.3 in ZnO, though changes over 0.2 eV within a host all had the right sign. Ten widths in GaN were within 11% on average, but their order was unreliable.", "cross_sections": "Missed badly. 30 of 44 got a value. The 16 that release under three times their relaxation energy were off by a median factor of 10, and by up to 10⁵. The other 14 were off by a median factor of about 6,000, and by up to 10¹⁰ or more, nearly all too low, as were all 7 at attractive centres.", "barriers": "Missed. The cross-sections' own had a value for only 11, which missed by 0.02 eV on average, or as much as their size. Of the 16 classical barriers on the curves, 8 were under 0.1 eV, and the rest were 0.12 to 2.3 eV. So a high barrier or a small cross-section here doesn't show that the real capture is slow."}, "known_error": "A random sample, of 69 levels of 25 defects, was repeated in HSE06 in a cell about twice as large, at one k-point. In gaps over 2 eV the levels moved by 0.3% of the gap on average, the relaxation energies by 1.5% of their mean and the barriers by 5% of theirs. In narrower gaps those were 1.3%, 7% and 27%, the last mostly in a few cases. Cross-sections typically moved under twofold, but at worst by over 10⁵ (in Ge). By the later, fuller set of those repeats, about one in nine distances between the minima, and one in seven Huang–Rhys factors, moved by 10% or more. Searching 26 crossings in all coordinates changed their barriers by about 20% of their mean, and lowered 5 by over 0.1 eV. In a small cell, VASP's HSE06 repeated 172 sums of the two relaxation energies to 0.3% of their mean in the wider gaps, and to 0.5% in the narrower. In one more it ended in another electronic state, and was 55% higher. A barrier that rests on an extended curve is rough. Searching 61 defects again, with three times the random moves, found a lower state at 7 of their 183 stable charges (4%).", "definitions": "Q is the mass-weighted distance along the straight line from the higher charge's minimum (x = 0) to the lower's (x = 1). A charge's relaxation energy is its energy at the other's structure above its own minimum. Its phonon energy is from the cell's curvature along Q about that minimum, and its Huang–Rhys factor counts the phonons in its relaxation. A barrier on the curves is the least classical energy at which the two states meet, with the carrier at its band's edge. Tunnelling or a crossing off the line can make a real activation energy far lower, and a repulsive centre's field adds to it. Marcus's is (released − λ)²/4λ, for the mean relaxation energy λ, where the two are within twofold. A capture is inverted if it releases more than the final charge's relaxation energy. Light's energies are vertical ones, between the level and that band's edge. They're given where they lie in the gap and both charges keep the carrier on the defect, and don't show that it glows. A width is at half height, for a Gaussian. It takes one vibration along the line for all those in the cell, and so is narrower than they would give wherever soft and stiff ones both take part. A cross-section is for direct capture by many phonons alone, into one final structure, and is the coefficient over √(3kT/m), with the density-of-states mass. It leaves out capture through excited or hydrogen-like states, other vibrations, Auger capture and light, so a real one can be far larger. The carrier is taken to be in its band, though many oxides trap holes by themselves. A host's atom between the sites, with an empty site beside it, has sometimes just swung aside by about 1 Å, with its bonds whole. A small v is a vacancy.", "notes_with_values_in_HSE06_unless_they_name_another_method": ["In this host HSE06 traps a hole with no defect, about 0.11 eV from its band's edge. So a defect binds one only by as much as its level is deeper than that.", "Some of these results are doubtful; see the notes after them."], "band_gap_eV": {"HSE06": 5.72, "DD-r²SCAN": 6.58, "HISS": 6.58, "r²SCAN": 4.59}, "level_above_valence_band_eV": {"HSE06": 3.36, "DD-r²SCAN": 3.9, "HISS": 4.09, "r²SCAN": 2.63}, "distance_between_the_minima_u½Å": {"HSE06": 2.52, "DD-r²SCAN": 2.54, "HISS": 2.56, "r²SCAN": 2.44}, "longest_move_of_an_atom_Å": {"HSE06": 0.11, "DD-r²SCAN": 0.11, "HISS": 0.11, "r²SCAN": 0.1}, "part_of_each_relaxation_energy_from_ions_beyond_the_cell_eV": 0.28, "states": [{"charge": -2, "net_spin_μB": 1, "structure_in_HSE06": "One Lu lies on a 7-fold site of Hf, with 6 O at 2.15 to 2.33 Å and 1 C at 2.31 Å. One C lies on a 4-fold site of O, with 3 Hf at 2.11 to 2.19 Å, 1 Lu at 2.31 Å and 2 O at 2.53 to 2.64 Å. Those two atoms are 2.31 Å apart.", "relaxation_energy_eV": {"HSE06": 0.95, "DD-r²SCAN": 0.99, "HISS": 1.03, "r²SCAN": 0.88}, "phonon_energy_meV": {"HSE06": 29, "DD-r²SCAN": 30, "HISS": 31, "r²SCAN": 29}, "Huang_Rhys_factor": {"HSE06": 26.0, "DD-r²SCAN": 27.0, "HISS": 28.0, "r²SCAN": 24.0}}, {"charge": -3, "net_spin_μB": 0, "structure_in_HSE06": "One Lu lies on a 7-fold site of Hf, with 6 O at 2.16 to 2.36 Å and 1 C at 2.25 Å. One C lies on a 4-fold site of O, with 3 Hf at 2.05 to 2.11 Å, 1 Lu at 2.25 Å and 2 O at 2.62 to 2.66 Å. Those two atoms are 2.25 Å apart.", "relaxation_energy_eV": {"HSE06": 0.98, "DD-r²SCAN": 1.01, "HISS": 1.05, "r²SCAN": 0.92}, "phonon_energy_meV": {"HSE06": 31, "DD-r²SCAN": 31, "HISS": 32, "r²SCAN": 31}, "Huang_Rhys_factor": {"HSE06": 26.0, "DD-r²SCAN": 27.0, "HISS": 27.0, "r²SCAN": 24.0}}], "electron_capture": {"reaction": "C_O–Lu_Hf(-2) + e⁻ → C_O–Lu_Hf(-3)", "centre": "repulsive", "energy_released_eV": {"HSE06": 2.36, "DD-r²SCAN": 2.68, "HISS": 2.49, "r²SCAN": 1.96}, "Marcus's_barrier_eV": {"HSE06": 0.5, "DD-r²SCAN": 0.7, "HISS": 0.51, "r²SCAN": 0.31}, "emitted_light_eV": {"HSE06": 1.38, "DD-r²SCAN": 1.67, "HISS": 1.45, "r²SCAN": 1.04}, "its_width_at_0_K_eV": {"HSE06": 0.5, "DD-r²SCAN": 0.5, "HISS": 0.51, "r²SCAN": 0.48}, "absorbed_light_that_frees_the_carrier_eV": {"HSE06": 3.31, "DD-r²SCAN": 3.67, "HISS": 3.52, "r²SCAN": 2.84}, "direct_multiphonon_cross_section_at_300_K_cm²": {"HSE06": 8.1e-24, "DD-r²SCAN": "under 1e-24", "HISS": 4.4e-24, "r²SCAN": 5.1e-22}, "in_HSE06": {"coupling_eV_per_u½Å": 0.012, "coupling_taken_at": "C_O–Lu_Hf(-3)", "Sommerfeld_factor_at_300_K": 0.00016, "coefficient_at_300_K_cm³_per_s": 7.6e-17, "cross_section_cm²": {"150 K": "under 1e-24", "450 K": 2.1e-22}, "its_activation_energy_near_300_K_eV": 0.2}}, "hole_capture": {"reaction": "C_O–Lu_Hf(-3) + h⁺ → C_O–Lu_Hf(-2)", "centre": "attractive", "energy_released_eV": {"HSE06": 3.36, "DD-r²SCAN": 3.9, "HISS": 4.09, "r²SCAN": 2.63}, "barrier_rests_on_an_extended_curve_in": "HSE06, DD-r²SCAN, HISS and r²SCAN", "barrier_on_the_curves_eV": {"HISS": "over 2.5"}, "Marcus's_barrier_eV": {"HSE06": 1.48, "DD-r²SCAN": 2.1, "HISS": 2.24, "r²SCAN": 0.82}, "emitted_light_eV": {"HSE06": 2.41, "DD-r²SCAN": 2.91, "HISS": 3.06, "r²SCAN": 1.74}, "its_width_at_0_K_eV": {"HSE06": 0.48, "DD-r²SCAN": 0.49, "HISS": 0.5, "r²SCAN": 0.47}, "absorbed_light_that_frees_the_carrier_eV": {"HSE06": 4.34, "DD-r²SCAN": 4.91, "HISS": 5.13, "r²SCAN": 3.55}, "doubts_on_the_cross_section": "In HSE06 the capture releases over three times its relaxation energy, where one vibration gives far too little, and other routes usually take over. The coupling along the line is very weak, as it is where symmetry forbids it, so other vibrations, or a band just past the edge, may carry the capture. An attractive centre often captures much faster through its hydrogen-like states.", "direct_multiphonon_cross_section_at_300_K_cm²": {"HSE06": "under 1e-24", "DD-r²SCAN": "under 1e-24", "HISS": "under 1e-24", "r²SCAN": 3.1e-24}, "in_HSE06": {"coupling_eV_per_u½Å": 0.0005, "coupling_taken_at": "C_O–Lu_Hf(-2)", "Sommerfeld_factor_at_300_K": 45.0}}, "agreement_between_methods": {"the_level_lies": {"in the gap's upper half": "HSE06, DD-r²SCAN, HISS and r²SCAN"}, "the_lower_barrier_on_the_curves_is": {"the electron's": "HSE06, DD-r²SCAN, HISS and r²SCAN"}, "the_electron's_capture_is": {"inverted": "HSE06, DD-r²SCAN, HISS and r²SCAN"}, "the_hole's_capture_is": {"inverted": "HSE06, DD-r²SCAN, HISS and r²SCAN"}, "range_of_λ_among_the_hybrids_as_percent_of_its_mean": 7}, "atoms_in_HSE06": {"orbital_that_takes_the_carrier": "By Löwdin's projections at x = 0.5 and one k-point, which can make like atoms differ, it has 52% on C1 (mostly p), 9% on Hf3 (mostly d), 9% on Hf2 (mostly d), 6% on Lu1 (mostly d) and 5% on Hf1 (mostly d), and 1% on the half of the atoms that is furthest from the defect.", "bonds_and_near_distances_that_change_most_Å_from_-2_to_-3": ["Hf2–C1 2.186 → 2.071", "Hf1–O12 2.180 → 2.258", "Hf3–C1 2.189 → 2.112", "Hf3–O10 2.150 → 2.221", "Hf2–O11 2.114 → 2.180", "Lu1–C1 2.311 → 2.246"], "columns": "atom | place at x = 0, in Å from the defect's middle | move to x = 1, in Å | moments at x = 0 and 1, in μB | Bader charges likewise", "nearest_atoms": ["Lu1 | 0.54 -0.81 -0.62 | -0.03 0.01 0.05 | 0.07 0.00 | 2.18 2.16", "C1 | -0.54 0.81 0.62 | -0.04 -0.04 -0.02 | 0.53 0.00 | -1.62 -1.97", "Hf1 | 0.11 2.19 2.07 | -0.04 -0.06 -0.08 | 0.04 0.00 | 2.62 2.57", "O1 | 2.41 0.21 -0.30 | 0.00 0.00 0.00 | 0.00 0.00 | -1.36 -1.36", "O2 | 1.73 -2.46 -1.34 | -0.01 -0.01 0.00 | 0.01 0.00 | -1.36 -1.36", "Hf2 | -2.10 -0.38 1.59 | 0.05 0.03 -0.05 | 0.07 0.00 | 2.65 2.58", "O3 | -0.14 0.66 -2.16 | 0.01 0.01 0.01 | 0.00 0.00 | -1.41 -1.41", "O4 | 1.32 -1.52 1.38 | 0.05 -0.07 -0.01 | 0.02 0.00 | -1.36 -1.36", "O5 | -1.09 -2.02 0.45 | -0.01 -0.06 0.01 | 0.02 0.00 | -1.41 -1.41", "O6 | -0.64 -1.94 -2.28 | -0.01 0.00 0.01 | 0.00 0.00 | -1.42 -1.42", "O7 | -1.06 3.27 0.39 | -0.01 0.10 -0.03 | 0.06 0.00 | -1.39 -1.41", "O8 | -2.95 0.27 -0.30 | -0.04 0.03 0.01 | 0.01 0.00 | -1.36 -1.36", "O9 | -0.99 0.63 3.32 | 0.00 0.01 0.01 | 0.01 0.00 | -1.40 -1.40", "O10 | -2.48 1.03 -2.92 | -0.01 -0.02 0.02 | 0.01 0.00 | -1.36 -1.36", "O11 | -3.87 -1.50 1.30 | 0.00 -0.03 -0.02 | 0.00 0.00 | -1.37 -1.37", "O12 | 0.87 2.83 4.01 | 0.00 0.00 -0.03 | 0.00 0.00 | -1.37 -1.37"]}, "curves_in_HSE06": {"columns": "x | Q in u½Å | the cell's energy in eV above its own minimum, of C_O–Lu_Hf(-2) | of C_O–Lu_Hf(-3). Brackets mark a point that the curve leaves out, as one charge's electrons are changing their state there or before it, and a dash one that wasn't obtained.", "points": ["-2.02 | -5.10 | 2.594 | (5.673)", "-1.47 | -3.72 | 1.395 | 3.968", "-0.96 | -2.42 | 0.596 | 2.562", "-0.46 | -1.16 | 0.138 | 1.458", "0.00 | 0.00 | 0.000 | 0.701", "0.25 | 0.63 | 0.042 | 0.399", "0.50 | 1.26 | 0.167 | 0.179", "0.75 | 1.89 | 0.376 | 0.045", "1.00 | 2.52 | 0.669 | 0.000", "1.44 | 3.64 | (1.364) | 0.145", "1.89 | 4.77 | – | 0.608", "2.34 | 5.91 | – | 1.409", "2.81 | 7.08 | – | 2.610"]}, "host_crystal": {"primitive_cell_Å": ["5.1136 0.0000 -0.0068", "0.0000 5.1816 0.0000", "-0.8647 0.0000 5.2237"], "supercell_matrix": [[-1, 2, -1], [1, 2, 1], [2, -1, -1]], "nearest_image_Å": 12.4, "means_over_directions_in_r²SCAN": {"optical_permittivity": 4.55, "static_permittivity": 17.6, "mean_longitudinal_optical_phonon_meV": 83}, "masses_of_one_band_and_valley_in_HSE06": {"electron": {"density_of_states": 1.6, "harmonic_mean": 1.3}, "hole": {"density_of_states": 3.1, "harmonic_mean": 2.7}}}, "notes_on_the_results": {"notes_with_values_in_HSE06_unless_they_name_another_method": ["This C_O–Lu_Hf(-2) lies 0.07 eV above the lowest that was found at that charge, and so is metastable. The level between the two charges' lowest states is at 3.43 eV from the valence band's edge.", "C_O–Lu_Hf(-2) is never the lowest charge (a negative U), by at least 0.03 eV: 0 and -3 are equal at 3.46 eV from the valence band's edge, though their lowest states and its own aren't all on one kind of site.", "In the search for starts this pair at -2 and -3 lay above its separated parts at every Fermi level, so there it isn't bound, and would last only while they can't move."]}, "run_times": ["HSE06 relaxation and search for lower electronic states in our DFT code, 4 runs (144 atoms): 31 to 49 s each on one H100.", "HSE06 in our DFT code: both charges' relaxations, the points of both curves, and the searches for lower electronic states (144 atoms): 269 s on one H100.", "HSE06 relaxation of the perfect supercell, and band edges in the primitive cell, in our DFT code (144 atoms): 19 s on one H200.", "HSE06 electron–phonon couplings with the band edges in our DFT code (144 atoms): 178 s on one H100.", "DD-r²SCAN in our DFT code: both charges' relaxations, the points of both curves, and the searches for lower electronic states (144 atoms): 371 s on one H100.", "DD-r²SCAN relaxation of the perfect supercell, and band edges in the primitive cell, in our DFT code (144 atoms): 17 s on one H200.", "HISS in our DFT code: both charges' relaxations, the points of both curves, and the searches for lower electronic states (144 atoms): 461 s on one H100.", "HISS relaxation of the perfect supercell, and band edges in the primitive cell, in our DFT code (144 atoms): 49 s on one H200.", "r²SCAN in our DFT code: both charges' relaxations, the points of both curves, and the searches for lower electronic states (144 atoms): 1,370 s on 32 vCPUs (AMD EPYC 9755).", "r²SCAN relaxation of the perfect supercell, and band edges in the primitive cell, in our DFT code (144 atoms): 20 s on 32 vCPUs (AMD EPYC)."]}